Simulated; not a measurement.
{"formula": "Sr7Zr(BO3)6", "space_group": "R-3", "property": "point defect", "of": {"defect": "interstitial O"}, "method": {"name": "HSE06 supercell at one k-point, with the atoms held where r²SCAN left them after a search in PBEsol, and corrected for its size", "program": "VASP 6.6.1, with our DFT code for the band gap and the permittivities, and pydefect 0.10.1 for the correction"}, "notes": ["Charges from 0 to −2 were calculated, in a supercell of 64 atoms whose images lie 9.6 Å apart. There, at one mean-value k-point, away from Γ, VASP relaxed nine defect structures with PBEsol, and then, with r²SCAN, the best at each charge that the defect held. A relaxation stops, often at its first step in the second functional, once it is predicted to gain under 4 meV more in the first or 8 meV in the second, and that gain is counted. One that runs out of steps may have up to 50 meV left. The size correction (after Kumagai and Oba) uses a static permittivity of 10.5 to 11.0 by axis.", "Each charge's spin was chosen at a k-point that splits degenerate levels, and in PBEsol unless another came close there, so a higher one may be the true one. Only its likeliest places were calculated, so a lower one may have been missed. Only the nearest neighbours are listed, so longer bonds may be left out.", "The remaining notes are on the crystal's structure and ground state.", "The gap in r²SCAN is typically 20 to 30% too narrow, by our tests."], "caution": "Some of these results are doubtful; see the notes after them.", "values": {"host_band_gap_eV": 5.86, "stable_charges": [0, -1, -2], "further_charges_may_be_stable": true, "transition_levels": [{"charges": "0/-1", "above_valence_band_eV": 2.37, "below_conduction_band_eV": 3.5}, {"charges": "-1/-2", "above_valence_band_eV": 2.52, "below_conduction_band_eV": 3.35}]}, "structure": {"cell": {"a": 12.511, "c": 9.448}, "sites": [["Sr", "3a", 0, 0, 0], ["Sr", "18f", 0.0415, 0.4618, 0.3177], ["Zr", "3b", 0, 0, 0.5], ["B", "18f", 0.055, 0.1997, 0.2426], ["O", "18f", 0.0093, 0.7441, 0.7973], ["O", "18f", 0.0423, 0.1575, 0.3837], ["O", "18f", 0.0501, 0.8678, 0.1564]], "relaxed_in": "r²SCAN", "starting_structure": "a calculated one from the Materials Cloud three-dimensional crystals database, as copied in the data set Massive Atomic Diversity"}, "ground_state": {"method": "r²SCAN", "program": "our DFT code", "energy_above_hull_meV_per_atom": 0, "magnetic_order": "none"}, "notes_on_the_results": {"notes": ["VASP then ran HSE06 on three of the defect's structures and on the perfect cell, with the atoms held. Those are the states that were stable in r²SCAN or might become so, and the hybrid hasn't tested any other charge. The valence-band top is the perfect cell's highest level, moved by r²SCAN's step from its k-point to the true top, and the gap of 5.9 eV is HSE06's by our DFT code.", "As the Fermi level rises through the gap, the defect's charge goes from 0 to −1, then −2. (0/−1) lies 2.37 eV above the valence-band top and 3.50 eV below the conduction-band bottom. (−1/−2) lies 2.52 eV above the valence-band top and 3.35 eV below the conduction-band bottom. No positive state was found to be stable in the gap.", "Counting from the valence-band top, the study from r²SCAN's energies, in the same gap, has (0/−1) at 2.18 eV; (−1/−2) at 2.68 eV.", "At a charge of −2, it has 1 B at 1.50 Å and 1 Zr at 2.01 Å, and 2 O atoms have moved 0.7 Å away from it. At a charge of −1, with one unpaired electron and 93% of the atoms' spin on two O, it has 1 B at 1.47 Å, and one O atom has moved 1.2 Å away from it. At a charge of 0, it has 1 O at 1.53 Å and 1 B at 1.54 Å, and one O atom has moved 0.8 Å away from it.", "At a charge of 0, HSE06 leaves a force of 0.9 eV/Å, net of any in the perfect cell, on an atom, so that state might gain up to some tenths of an eV by relaxing.", "No run was made at a positive charge, since the search stops where PBEsol shows no level of the defect's own for more holes, so such a state isn't ruled out.", "The charge −1 is stable by only 0.07 eV, which is within this method's error, so it may not be stable at all. HSE06 often makes so wide a gap too narrow, by a few tenths of an eV or, in the widest, by over 2 eV, so levels may lie further from one edge or both than is given, and one just inside the true gap may be missed."], "on_the_method": {"known_error": "This sort of defect wasn't checked systematically, but donors' levels deeper than 0.1 eV were 0.3 eV from measured ones on average, and anion vacancies' 0.5 eV."}}, "run_times": {"this_property": ["Our DFT code, r²SCAN single point (32 atoms, 3×3×3 k-mesh): 14 s on 4 vCPUs (AMD EPYC).", "Our DFT code, HSE06 single point with band energies (32 atoms, 3×3×3 k-mesh, bands at 1 k-point): 97 s on 16 vCPUs (AMD EPYC).", "Our DFT code, r²SCAN single point with band energies (32 atoms, 54 k-points, bands at 4 k-points): 9 s on 16 vCPUs (AMD EPYC).", "Our DFT code, r²SCAN DFPT Γ-point phonons, permittivity and Born charges with their ground state (32 atoms, 3×3×3 k-mesh, further k-points of its own for the field's response): 60 s on 16 vCPUs (AMD EPYC).", "pydefect, finite-size charge corrections, 9 runs: 2 to 3 s each on 4 vCPUs, summing to 20 s.", "Its runs, timed or not, include those on the perfect crystal, and the semilocal search for the defect's structures."]}}